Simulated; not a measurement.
{"formula": "Ba2Mg15Al2", "space_group": "R-3m", "property": "Bader charges", "method": {"name": "r²SCAN, with Bader's analysis of the density", "program": "our DFT code", "known_error": "In our tests on over 100 crystals, our DFT code's and VASP's mean charges of an element differed by 0.01 e in the median, and by about 0.3 e at most, in perchlorates, where our DFT code's match a calculation with all the electrons."}, "notes": ["A Bader charge is not an oxidation state: in a salt it's usually smaller, and in an alloy it also counts how the atoms share the space.", "Our own script averages the atoms' charges, and gives any maximum of the density on a bond between two like atoms of a non-metal or metalloid to those atoms.", "Electrons between the atoms, as in an electride, count as an atom's unless the density has a maximum there."], "caution": "Some of these results are doubtful; see the notes after them.", "values": {"mean_charges_e": {"Ba": 1.05, "Mg": null, "Al": -1.64}, "mean_basin_volumes_Å3": {"Ba": 31.8, "Mg": 16.7, "Al": 39.2}, "electrons_outside_the_atoms_per_formula_unit": null}, "structure": {"cell": {"a": 10.475, "c": 15.34}, "sites": [["Ba", "6c", 0, 0, 0.3322], ["Mg", "9d", 0.5, 0, 0.5], ["Mg", "18f", 0.2886, 0, 0], ["Mg", "18h", 0.1685, 0.8315, 0.4889], ["Al", "6c", 0, 0, 0.0906]], "relaxed_in": "r²SCAN", "starting_structure": "a calculated one from the Alexandria database"}, "ground_state": {"method": "r²SCAN", "program": "our DFT code", "energy_above_hull_meV_per_atom": 27, "magnetic_order": "none"}, "notes_on_the_results": {"notes": ["The density has maxima away from the nuclei, whose 9.08 electrons per formula unit belong to no atom.", "Some are so faint that a small change of the density could remove them. Mg has +0.68 e with them and about +0.08 without, so its charge is not settled.", "The basins leave out 19% of the cell, where the density is under 0.001 electrons per bohr³ or belongs to no atom."]}, "run_times": {"this_property": ["Our DFT code, r²SCAN single point with Bader charges (19 atoms, 200 k-points): 43 s on 16 vCPUs (AMD EPYC)."]}}